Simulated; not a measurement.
{"material": "amorphous La₅₇Y₄₃ oxynitride with 30% N", "family": "amorphous high-κ oxides", "design": {"base": "La", "second": "Y", "second_percent": 43, "third": null, "third_percent": 0, "fourth": null, "fourth_percent": 0, "nitrogen": 30}, "nominal_atomic_percent": {"La": 24.74, "N": 16.98, "O": 39.62, "Y": 18.66}, "method": "One cell of this glass, which learned potentials quenched from the melt and DFT then relaxed. One cell's values scatter about the glass's. Springs kept the hot anions from pairing. So fast a quench leaves more disorder than a real glass has, and the composition may really crystallise or unmix. VASP then calculated the cells in r²SCAN+rVV10 at one k-point, without spin. A cell counts as relaxed if no force is over 0.15 eV/Å. A learned potential proposes how the ions follow a strain or a field, and directions in which it slides are pinned. That can leave one cell's modulus a fifth too high. The moduli are Voigt's averages, an upper bound. Neighbours are counted within 1.32 times the cation's usual distance to its three nearest anions, and their means are over the cations. The mean bond length averages each kind of bond's median. The formation energy is from the elements' crystals and molecules, whose runs had their own cutoff and k-meshes, with no correction. The electrons' responses are plain r²SCAN's. The spectrum is of independent electrons on a finer mesh, with the empty bands raised by HSE06's shift. Tauc's line is fitted where α is 30,000 to 200,000 per cm, and no gap is given where it ends well below the cells' lowest transitions. The index is at 633 nm, from ε∞ in a finite field, with that spectrum's dispersion.", "check_against_measurements": {"summary": "Against measurements on dense films and bulk glasses of oxides and oxynitrides, this method's mean error, and its root-mean-square error in a change, were: density 1% low and 5% (45 cases); Young's modulus 18% low and 21% (29 cases); index 1% high and 3% (34 cases); dielectric constant κ 3% low and 37% (76 cases); Tauc gap 13% low and 23% (31 cases, and 1 with no value). Over amorphous materials of all sorts, they were 1% high and 2% for 50 bond lengths, and 1% high and 13% for 53 coordination numbers. No formation energy or thermal conductivity was compared.", "properties": {"density": {"bar": "met", "least_change_taken_as_resolved": "12%"}, "Young's modulus": {"bar": "missed, with an error in a change of 21% (23% among films), against a bar of 11% and 64% for predicting no change", "least_change_taken_as_resolved": "26%"}, "refractive index": {"bar": "missed, with an error in a change of 4.1% among films, against a bar of 3.5% and 19% for predicting no change", "least_change_taken_as_resolved": "7%"}, "dielectric constant κ": {"bar": "missed, with an error in a change of 37% (45% among films), against a bar of 15% and 90% for predicting no change", "least_change_taken_as_resolved": "57%"}, "Tauc gap": {"bar": "missed, with an error in a change of 23%, against a bar of 9% and 39% for predicting no change", "least_change_taken_as_resolved": "26%"}, "mean bond length": {"bar": "missed, with an error in a change of 2.7% among films, against a bar of 2% and 22% for predicting no change", "least_change_taken_as_resolved": "4%"}, "mean coordination number": {"bar": "missed, with an error in a change of 13% (15% among films), against a bar of 10% and 69% for predicting no change", "least_change_taken_as_resolved": "17%"}}}, "known_limit": "In the comparison with measurements, five of nine films with much La or Zr had a calculated κ of 1.6 to 1.8 times the measured one, though two of LaLuO₃ had a third too little. So a rise in κ that comes from adding either may not be real.", "atoms_in_the_cell": {"La": 25, "N": 17, "O": 39, "Y": 18}, "density_g_per_cm3": 5.753, "youngs_modulus_gpa": 77.912, "mean_coordination": 5.558, "mean_bond_length_angstrom": 2.402, "formation_energy_ev_per_atom": -2.961, "static_dielectric_constant": 29.624, "refractive_index": 2.327, "tauc_gap_ev": 2.981, "bulk_modulus_gpa": 88.27, "shear_modulus_gpa": 28.794, "electronic_dielectric_constant": 5.046, "hse06_gap_between_levels_at_gamma_ev": 2.754, "failures": [], "structure_from_the_learned_potential": {"cubic_cell_side_angstrom": 11.977, "positions_angstrom": {"La": [[10.035, 10.64, 4.429], [1.349, 10.685, 10.455], [2.267, 5.913, 0.014], [10.563, 6.488, 2.569], [7.414, 3.531, 9.194], [10.856, 1.823, 10.075], [3.768, 2.71, 3.443], [4.927, 3.5, 0.196], [8.335, 3.627, 1.299], [0.659, 1.534, 6.899], [0.763, 2.917, 1.401], [6.861, 0.808, 3.6], [4.763, 9.088, 11.432], [1.869, 5.509, 4.143], [10.852, 5.044, 11.072], [4.326, 9.657, 3.034], [1.487, 7.137, 8.439], [5.061, 6.222, 2.401], [4.793, 3.473, 6.794], [1.589, 8.781, 5.205], [0.877, 8.874, 1.581], [10.666, 11.945, 1.027], [10.72, 5.048, 7.347], [3.483, 0.291, 0.61], [8.34, 11.179, 9.469]], "N": [[8.547, 8.52, 10.337], [10.26, 0.243, 8.347], [4.879, 5.944, 11.912], [2.673, 5.534, 9.611], [2.809, 4.483, 1.931], [0.041, 10.927, 5.718], [5.396, 1.251, 1.648], [6.125, 8.385, 1.311], [7.206, 1.079, 8.61], [11.835, 6.969, 0.341], [2.862, 9.892, 0.674], [4.11, 4.736, 4.916], [9.064, 9.487, 6.403], [6.47, 10.345, 4.001], [3.159, 1.556, 7.905], [2.076, 1.749, 5.045], [3.451, 7.687, 3.836]], "O": [[8.438, 2.708, 3.473], [3.567, 1.876, 10.97], [2.829, 10.746, 4.502], [6.326, 8.413, 6.735], [5.467, 5.632, 7.442], [11.855, 4.476, 3.069], [3.152, 8.042, 6.819], [11.595, 9.973, 11.827], [8.394, 0.211, 5.377], [2.219, 1.256, 2.185], [5.576, 11.416, 10.917], [0.478, 0.733, 11.513], [0.434, 2.995, 8.64], [5.609, 7.988, 9.504], [7.098, 2.715, 11.561], [1.002, 4.002, 11.354], [8.283, 11.567, 1.847], [7.333, 3.345, 6.52], [5.173, 1.598, 5.095], [8.938, 5.795, 0.714], [0.671, 6.279, 6.4], [11.322, 1.387, 2.978], [9.727, 3.77, 9.248], [5.1, 11.156, 7.415], [0.497, 7.494, 3.538], [3.038, 9.367, 9.613], [5.022, 3.501, 9.436], [6.262, 4.199, 2.434], [9.103, 0.347, 11.22], [7.273, 5.776, 9.888], [9.311, 8.421, 3.428], [0.103, 9.25, 9.084], [6.631, 6.527, 4.412], [11.748, 10.584, 2.685], [10.624, 2.802, 6.206], [11.262, 6.441, 9.263], [10.418, 2.968, 0.391], [8.862, 6.339, 7.072], [9.314, 5.3, 4.301]], "Y": [[4.89, 5.809, 9.571], [10.767, 8.286, 10.637], [10.493, 3.107, 4.087], [10.889, 10.263, 7.505], [4.967, 0.891, 9.176], [7.68, 9.484, 2.371], [4.829, 6.807, 5.71], [7.383, 7.016, 11.683], [7.0, 0.556, 0.186], [6.992, 10.485, 6.152], [1.125, 0.161, 3.786], [7.31, 4.401, 4.558], [2.392, 3.235, 9.576], [8.765, 1.602, 6.937], [4.508, 9.17, 8.034], [3.676, 0.336, 6.019], [8.409, 7.499, 5.302], [7.627, 7.48, 8.486]]}}, "structure_relaxed_by_dft": {"cubic_cell_side_angstrom": 11.965, "positions_angstrom": {"La": [[10.046, 10.652, 4.423], [1.316, 10.733, 10.412], [2.259, 5.919, 0.02], [10.528, 6.475, 2.584], [7.368, 3.573, 9.117], [10.803, 1.831, 10.066], [3.779, 2.716, 3.438], [4.923, 3.503, 0.17], [8.317, 3.637, 1.295], [0.691, 1.535, 6.914], [0.768, 2.903, 1.379], [6.876, 0.814, 3.605], [4.757, 9.08, 11.419], [1.847, 5.505, 4.141], [10.835, 5.043, 11.045], [4.333, 9.652, 3.046], [1.441, 7.09, 8.39], [5.053, 6.218, 2.401], [4.768, 3.482, 6.783], [1.574, 8.784, 5.198], [0.894, 8.848, 1.587], [10.664, 11.9, 1.028], [10.67, 5.008, 7.314], [3.496, 0.263, 0.614], [8.32, 11.138, 9.473]], "N": [[8.552, 8.519, 10.321], [10.258, 0.224, 8.365], [4.944, 5.929, 11.891], [2.666, 5.565, 9.611], [2.818, 4.467, 1.908], [0.051, 10.923, 5.728], [5.413, 1.199, 1.645], [6.122, 8.401, 1.335], [7.191, 1.069, 8.609], [11.862, 6.947, 0.298], [2.899, 9.855, 0.744], [4.128, 4.737, 4.922], [9.073, 9.474, 6.397], [6.489, 10.32, 4.02], [3.128, 1.544, 7.898], [2.088, 1.742, 5.038], [3.414, 7.682, 3.84]], "O": [[8.417, 2.716, 3.472], [3.554, 1.819, 10.935], [2.836, 10.726, 4.504], [6.334, 8.426, 6.737], [5.502, 5.624, 7.438], [11.824, 4.455, 3.038], [3.134, 8.033, 6.837], [11.589, 9.96, 11.82], [8.408, 0.226, 5.39], [2.237, 1.238, 2.188], [5.606, 11.391, 10.913], [0.448, 0.763, 11.526], [0.424, 3.021, 8.64], [5.584, 7.988, 9.478], [7.081, 2.732, 11.534], [1.017, 4.011, 11.346], [8.283, 11.581, 1.858], [7.347, 3.333, 6.515], [5.171, 1.593, 5.099], [8.926, 5.811, 0.709], [0.67, 6.184, 6.395], [11.296, 1.348, 2.988], [9.671, 3.736, 9.174], [5.105, 11.156, 7.389], [0.465, 7.464, 3.558], [3.108, 9.574, 9.616], [4.971, 3.509, 9.439], [6.235, 4.192, 2.454], [9.114, 0.324, 11.213], [7.263, 5.778, 9.885], [9.297, 8.41, 3.428], [0.125, 9.222, 9.067], [6.611, 6.533, 4.403], [11.774, 10.536, 2.705], [10.62, 2.781, 6.18], [11.221, 6.428, 9.216], [10.39, 2.992, 0.402], [8.801, 6.303, 7.044], [9.309, 5.287, 4.288]], "Y": [[4.879, 5.818, 9.561], [10.774, 8.274, 10.622], [10.475, 3.084, 4.069], [10.883, 10.243, 7.504], [4.948, 0.868, 9.172], [7.687, 9.488, 2.371], [4.82, 6.813, 5.715], [7.349, 7.013, 11.683], [7.018, 0.568, 0.172], [7.007, 10.51, 6.161], [1.133, 0.163, 3.777], [7.295, 4.409, 4.567], [2.38, 3.234, 9.576], [8.778, 1.605, 6.961], [4.504, 9.184, 8.018], [3.668, 0.331, 6.007], [8.381, 7.514, 5.305], [7.613, 7.459, 8.474]]}}, "run_times": ["melt and quench on the learned potential PET-MAD-S 1.6 (with VASP's single points, to correct its pressure), 6 runs (97 to 99 atoms): 7,526 to 13,697 s each on 4 vCPUs (AMD EPYC).", "r²SCAN+rVV10 relaxation in VASP, 5 runs (97 to 99 atoms): 767 to 2,801 s each on 16 vCPUs (AMD EPYC).", "r²SCAN response to a field in VASP, 3 runs (97 to 99 atoms): 4,538 to 4,787 s each on 16 vCPUs (AMD EPYC).", "r²SCAN response to a field in VASP (again, by damped steps, as the Born charges had missed their sum rule) (99 atoms): 3,650 s on 16 vCPUs (Intel Xeon).", "r²SCAN+rVV10 force constants in VASP, 3 runs (97 to 99 atoms): 1,084 to 1,305 s each on 16 vCPUs (AMD EPYC).", "r²SCAN+rVV10 elastic constants in VASP, 5 runs (97 to 99 atoms): 1,630 to 2,642 s each on 16 vCPUs (AMD EPYC, Intel Xeon).", "HSE06 levels in VASP, 3 runs (97 to 99 atoms): 553 to 668 s each on 16 vCPUs (AMD EPYC).", "r²SCAN optical spectrum in VASP, 3 runs (97 to 99 atoms): 1,195 to 1,655 s each on 16 vCPUs (AMD EPYC, Intel Xeon)."]}